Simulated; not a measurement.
{"formula": "PbSe", "space_group": "Fm-3m", "property": "vacancy", "of": {"defect": "Pb vacancy", "charge": 0}, "method": {"name": "r²SCAN+rVV10 supercell, relaxed in a fixed cell", "program": "dft", "known_error": "In 25 pure metals the vacancy's energy was 0.3 eV from the measured one on average and up to 1.1 eV off, and five vacancies other than O's in compounds with a gap were 0.2 to 1.1 eV too low; no alloy or metallic compound was checked, and of magnetic compounds only two oxides, whose O vacancies were 0.3 and 0.9 eV too high."}, "notes": ["It is in a supercell of 64 atoms that repeats every 12.3 Å.", "In the compound the chemical potential of Pb is at most its element's, and wherever it is lower, the vacancy costs less by as much.", "This functional tends to spread holes that may really be localised, with a distortion and a deep level, and no starting structure was made to localise a single one.", "Only the neutral defect was calculated, though in a crystal with a gap a charged one may cost less.", "The values leave out spin–orbit coupling.", "The remaining notes are on the crystal's structure and ground state.", "Without spin–orbit coupling, the gap in r²SCAN+rVV10 of a compound of Pb, Bi or Po can be far wider than the real one, as it is in PbTe and Bi₂Te₃.", "With spin–orbit coupling a gap in r²SCAN+rVV10 is usually too narrow, so it needn't be nearer the real one than the gap without."], "caution": "Some of these results are doubtful; see the notes after them.", "values": {"formation_energy_with_its_atom_put_in_its_element_eV": 1.99, "the_same_with_no_atom_moved_eV": 2.36, "element_as": "fcc Pb (space group Fm-3m)", "change_of_net_moment_muB": 0.0}, "structure": {"cell": {"a": 6.14}, "sites": [["Pb", "4a", 0, 0, 0], ["Se", "4b", 0.5, 0.5, 0.5]], "relaxed_in": "r²SCAN+rVV10", "starting_structure": "a calculated one from the Materials Project"}, "ground_state": {"method": "r²SCAN+rVV10", "program": "dft", "energy_above_hull_meV_per_atom": 0, "magnetic_order": "none"}, "notes_on_the_results": {"notes": ["Relaxing moves the nearest atoms: 6 Se by 0.04 Å outwards.", "The crystal's gap in r²SCAN+rVV10 is 0.56 eV, and the vacancy leaves 2.0 holes in the valence band or near it. Electrons or holes crowd the band of so small a cell, and an estimate of that, 0.58 eV, has been taken off the energy. Even so, the vacancy's energy can lie 0.5 eV from a lone one's.", "A learned potential (PET-OMat) gave DFT its first guess, and found no other low minimum by pushing the atoms around this vacancy. A further starting structure for DFT had a new bond between two of the vacancy's anions. That gave no clearly lower form. Also relaxed: the same site from a starting structure with bonded anions, 0.98 eV higher (its largest move is Se's 1.01 Å and its shortest new contact is Se–Se at 2.41 Å).", "The remaining notes are on the crystal's structure and ground state.", "The crystal's relaxation began in space group Pnma with 8 atoms in the primitive cell, and ended within 0.03 Å of the higher symmetry of space group Fm-3m.", "An estimate puts this formula's other structure higher. It rests on a stored DFT result in the DFT code's r²SCAN+rVV10."]}, "run_times": {"this_property": ["The learned potential PET-OMat, relaxations of a supercell with a vacancy (63 atoms, 1 defect position): 46 s on 16 vCPUs (AMD EPYC).", "r²SCAN+rVV10 relaxation in a fixed cell, 3 runs (2×2×2 k-mesh): from 53 s (63 atoms, 4 steps) to 81 s (63 atoms, 7 steps) on 16 vCPUs (AMD EPYC), summing to 3.5 min.", "r²SCAN+rVV10 single point, 6 runs (63 atoms): from 25 s (2×2×2 k-mesh) to 87 s (2×2×2 k-mesh, spin-polarised) on 16 vCPUs, summing to 6.0 min.", "r²SCAN+rVV10 single point, 2 runs (2 atoms): 4 s (256 k-points) and 5 s (864 k-points) on 4 vCPUs (AMD EPYC).", "Together these used 2.7 vCPU-hours.", "Its runs, timed or not, include those on the perfect crystal, but not any shared ones behind its element's energy."]}}